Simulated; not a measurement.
{"formula": "AlSiS", "space_group": "R-3m", "property": "band gap", "method": {"name": "HSE06, without phonons or spin–orbit coupling, but for the values that name the coupling", "program": "dft", "known_error": "In our tests on 150 semiconductors to which it gave 1 to 4 eV, HSE06 missed the measured gap by 0.3 eV on average, and was up to about 1 eV too narrow in ionic ones."}, "notes": ["Coordinates of k are in the reciprocal axes of the conventional cell."], "values": {"band_gap_eV": 1.49, "gap_type": "indirect", "valence_top_at": "Γ", "conduction_bottom_at": "zone-boundary point k = (0, 0.5, 1)", "least_direct_gap_eV": 2.16, "least_direct_gap_at": "zone-boundary point k = (0, 0, 1.5)", "band_gap_with_spin_orbit_eV": 1.48}, "structure": {"cell": {"a": 3.698, "c": 32.563}, "sites": [["Al", "6c", 0, 0, 0.2544], ["Si", "6c", 0, 0, 0.1799], ["S", "6c", 0, 0, 0.3828]], "relaxed_in": "r²SCAN+rVV10", "starting_structure": "a calculated one from the Alexandria database"}, "ground_state": {"method": "r²SCAN+rVV10", "program": "dft", "energy_above_hull_meV_per_atom": 24, "band_gap_eV": 1.1, "magnetic_order": "none"}, "notes_on_the_results": {"notes": ["The gap with spin–orbit coupling is HSE06's, less the 0.01 eV that the coupling takes from the gap in r²SCAN on this structure."]}, "run_times": {"this_property": ["HSE06 single point (6 atoms, 128 k-points): 5 s on 16 vCPUs (AMD EPYC).", "r²SCAN single point, 2 runs (6 atoms): 4 s (100 k-points) and 4 s (432 k-points) on 4 vCPUs (AMD EPYC).", "r²SCAN single point with band energies, 2 runs (6 atoms, 100 k-points): 5 s (bands at 18 k-points) and 6 s (bands at 59 k-points) on 4 vCPUs (AMD EPYC).", "r²SCAN+SOC single point with band energies (6 atoms, 100 k-points, with a search for the band edges over many further k-points): 6 s on 16 vCPUs (AMD EPYC).", "Together these used 4.2 vCPU-minutes.", "Of these, the runs added for a study of the band edges with spin–orbit coupling (methods run: r²SCAN, r²SCAN+SOC) used 2.9 vCPU-minutes.", "A calculation may also rest on runs that weren't added for it."]}}